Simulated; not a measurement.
{"formula": "Sr2RhF7", "space_group": "P2_1/c", "property": "electronic permittivity and Born charges", "method": {"name": "HSE06 perturbation theory, with the ions held, on the structure from r²SCAN", "program": "dft", "known_error": "In our tests of HSE06 on 19 crystals without moments, the electronic permittivity was typically 2% from the measured one, and at worst 35% too low."}, "notes": ["The indices and the reflectance, at normal incidence, hold well below the gap and above the vibrations, and the polarisability is by Clausius and Mossotti's relation. A single permittivity is a mean over directions, and the single index and the reflectance follow from the mean electronic permittivity. The principal indices are listed lowest first, and the birefringence is their spread.", "Tensors have x along a and y in the plane of a and b, and a Born tensor is that of the atom at its site's listed position, with a row for each direction of the field. An element's sites are numbered in the structure's order.", "The structure's stability wasn't tested in HSE06.", "The remaining notes are on the crystal's structure and ground state.", "In our tests on compounds of Rh, Ir, Pd, Pt or Au with oxygen or a halogen, the gap in r²SCAN was typically 30 to 50% narrower than HSE06's, which may itself be too wide."], "structure": {"cell": {"a": 5.513, "b": 11.676, "c": 8.63, "beta": 90.76}, "sites": [["Sr", "4e", 0.2259, 0.0595, 0.1542], ["Sr", "4e", 0.2328, 0.7078, 0.054], ["Rh", "4e", 0.3121, 0.1327, 0.6796], ["F", "4e", 0.0128, 0.227, 0.7132], ["F", "4e", 0.1043, 0.6054, 0.5114], ["F", "4e", 0.1334, 0.5149, 0.1762], ["F", "4e", 0.2367, 0.1642, 0.4585], ["F", "4e", 0.3851, 0.5543, 0.8734], ["F", "4e", 0.4189, 0.1017, 0.8966], ["F", "4e", 0.4864, 0.7243, 0.313]], "relaxed_in": "r²SCAN", "starting_structure": "a calculated one from the Materials Project"}, "values": {"electronic_permittivity": 2.44, "refractive_index": 1.56, "principal_refractive_indices": [1.551, 1.564, 1.575], "birefringence": 0.025, "reflectance_below_the_gap": 0.048, "electronic_polarisability_Å3_per_formula_unit": 10.8, "electronic_permittivity_tensor": [[2.45, 0, 0.04], [0, 2.45, 0], [0.04, 0, 2.44]], "born_charges_e": [{"site": "Sr1", "mean": 2.57, "tensor": [[2.39, 0.01, 0.19], [0.11, 2.66, -0.16], [0.1, -0.01, 2.64]]}, {"site": "Sr2", "mean": 2.55, "tensor": [[2.62, -0.22, -0.08], [-0.05, 2.57, 0.15], [0, 0.14, 2.45]]}, {"site": "Rh", "mean": 2.64, "tensor": [[2.7, -0.07, 0.19], [-0.07, 2.65, -0.09], [0.19, -0.07, 2.58]]}, {"site": "F1", "mean": -1.12, "tensor": [[-1.47, 0.49, 0.16], [0.46, -1.02, -0.15], [0.17, -0.17, -0.88]]}, {"site": "F2", "mean": -1.24, "tensor": [[-1.14, -0.09, -0.26], [-0.14, -1.51, 0.05], [-0.28, 0.06, -1.07]]}, {"site": "F3", "mean": -1.1, "tensor": [[-1.01, 0.53, 0.14], [0.44, -1.62, 0.06], [0.13, 0.1, -0.65]]}, {"site": "F4", "mean": -1.06, "tensor": [[-0.89, 0.07, -0.23], [0.06, -0.63, 0.16], [-0.25, 0.14, -1.67]]}, {"site": "F5", "mean": -1.03, "tensor": [[-1.38, -0.4, 0.14], [-0.41, -0.93, -0.12], [0.18, -0.09, -0.8]]}, {"site": "F6", "mean": -1.09, "tensor": [[-0.77, 0.07, -0.17], [0.05, -0.73, 0.21], [-0.19, 0.23, -1.77]]}, {"site": "F7", "mean": -1.11, "tensor": [[-1.06, -0.32, -0.07], [-0.31, -1.44, -0.1], [-0.04, -0.06, -0.83]]}]}, "ground_state": {"method": "r²SCAN", "program": "dft", "energy_above_hull_meV_per_atom": 0, "magnetic_order": "none"}, "run_times": {"this_property": ["HSE06 single point (40 atoms, 8 k-points): 25 s on 16 vCPUs (AMD EPYC).", "HSE06 DFPT permittivity and Born charges with their ground state (40 atoms, 8 k-points, further k-points of its own for the field's response): 2.0 min on 32 vCPUs (AMD EPYC).", "Together these used 70 vCPU-minutes."]}}